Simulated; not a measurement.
{"subject": "A step of wet etching: the Si–Cl bond of SiH₃–Cl, attacked in water by HF, with 3 further water molecules", "context": "The molecule can be a dissolved product of etching. The etchant is met in dilute HF. Clusters and etchants are crossed systematically, so this needn't be a workable etch, and one step's rate isn't a film's etch rate.", "cluster_smiles": "[SiH3:1][Cl:2]", "etchant_smiles": "[FH:3]", "numbered_atoms": "1 is the centre, 2 leaves it, and 3 or an atom like it attacks. Protons on N, O, S and halogens are free to move, so the names are of the starting forms.", "total_charge": 0, "method": {"search": "A learned potential (OrbMol-v2), with a correction for the solvent that we fitted to DFT, searched at random for the complexes, intermediates and saddles, with protons passing directly or by way of the other molecules. It kept only paths on which the named etchant breaks the named bond, though a water may bind the centre too, and which leave the cluster's other bonds whole. So an attack by another of the molecules, on another bond or on a capping group may be faster. Most of that search ran on a quicker network that we taught to copy the potential, which then refined the lowest. All structures are closed shells, so no path by way of radicals, or of the solid's own electrons and holes, was searched.", "structures_and_vibrations": "B3LYP-D4 in PySCF, in a C-PCM continuum of water with SMD's radii (but at least 2 Å for metals), then converged the lowest candidates, followed each saddle downhill to both its ends by relaxations in short steps, and gave the vibrations, by differences of its forces. Its basis is def2-SVP on H to F, and def2-TZVP on heavier atoms without the main groups' f functions, with diffuse functions on N, chalcogens and halogens. Every structure, vibration and energy here is from DFT or beyond. ", "energies": "Final energies are single points by PySCF, in the def2-TZVPD basis with density fitting, in SMD's continuum of water at 25 °C, with SMD18's radii for Br and I and at least 2 Å for each metal. Elements past Kr have def2's scalar-relativistic core potentials, and there is no other relativity, no spin–orbit coupling and no counterpoise correction. The second continuum is C-PCM, with 1.2 times the van der Waals radii (1.32 Å for H, and at least 2.4 Å for metals) and no surface tensions. The values in a vacuum are on the same structures. There most ions with two or more negative charges don't bind their last electrons, which only the basis holds in. CCSD(T) is a composite estimate of its basis limit in a vacuum, with ωB97M-V's solvation energy added: Hartree–Fock in quadruple zeta, MP2's correlation extrapolated from triple and quadruple zeta (both by PySCF), and Psi4's DLPNO-CCSD(T) less its local MP2 in triple zeta, with its normal cut-offs, but for a tight one on pairs and looser ones on triples. The bases are jun-cc-pV(n+d)Z for H, B to F and Al to Cl, cc-pwCVnZ for the d block, and aug-cc-pwCVnZ less its highest diffuse shell for the heavier p block, with core potentials from Cu on. The d block's outer cores and the heavier p block's d shells are correlated, and other cores are frozen. On 14 small reactions of ours, the local approximation was 0.014 eV (0.6% of their mean size) from canonical CCSD(T) on average, and at most 0.04 eV (3%), and bound every complex a little too weakly.", "charges_and_bond_orders": "Charges, Wiberg's bond orders (both in intrinsic atomic orbitals) and frontier levels are ωB97M-V's in SMD. Atoms are numbered by their lines in that point's own structure, and angles are in degrees.", "free_energies": "A free energy adds to each method's energy the zero-point and thermal terms of a rigid rotor and harmonic oscillator, with Grimme's free-rotor entropy for soft modes, at 1 mol/L. Each state is the lowest arrangement that was found for it, with no symmetry number or entropy of conformers, so values are for one bond. Changes of conformer and of hydrogen bonds, the moves of protons away from an intermediate's centre or within the reactants' and products' complexes, and a metal's uptake of water are all taken to be fast.", "barriers_and_rates": "The barrier is the largest rise in free energy along the path, from the separate reactants, their complex, or any intermediate that is reached before that rise's top. B3LYP-D4, with estimated thermal terms, judges which minima off the path are so reached. But where such a minimum seemed deep enough to raise the barrier, and its way in lay within about 30 kJ/mol of that top, ωB97M-V at 25 °C settles it for all methods. Every method's barrier is along the path that is lowest by ωB97M-V, which needn't be its own lowest. Rates are Eyring's, with no tunnelling or recrossing. The continuum is that of pure water at 25 °C at every temperature, which is a rough stand-in for a hot or concentrated bath, and its own entropy is counted in the energy. Bringing molecules together costs a gas's entropy here, so a barrier from the separate reactants probably grows too fast with temperature, by roughly 15 kJ/mol in 100 K, and these rates give no reliable activation energy."}, "known_errors": "These calculations missed their check against measurements, in every method. On 31 measured rates of molecules in water, ωB97M-V's barriers are 13 kJ/mol (17%) off on average, which is over a hundredfold in rate. It orders 49 of 53 clearly different pairs of molecules' rates rightly, but its differences are about as far off as the measured ones are large. Against 19 etch rates of Si, Ge and their compounds, each taken as one site's barrier, it's 27 kJ/mol (30%) off, and orders only 16 of 21 clear pairs rightly, so it doesn't predict selectivities. Its 22 activation energies are 30 kJ/mol (51%) too low on average. No molecule tested an oxidation, fluoride's attack on Si, or any bond of Si or Ge but Si–O, and nothing tested HfO₂, ZrO₂, a low-k film or any III–V compound but AlN. In our own tests, three new searches in place of the one, with an earlier and less thorough way of following them up, moved 102 barriers by 4 kJ/mol (6%) on average, 13 of them by over 10, and by at most 26. Converging and vibrating the structures again in a triple-zeta basis on every atom moved 21 smaller cases' barriers by 1.2 kJ/mol (1.4%) on average, and by at most 4. The forces leave out the grid's response. Adding it, on a finer grid, moved 34 structures' free energies by 0.3 kJ/mol on average (0.4% of a typical barrier), and by at most 3.", "separate_reactants": {"about": "The zero of every level is the cluster alone at 1 mol/L, and the etchant together with its waters at 1 mol/L, each in the continuum.", "cluster": {"centre": "Si1", "centre's_charge": 0.82, "centre's_neighbours": [{"atoms": "Si1–Cl2", "group": "Cl, which leaves", "length_ang": 2.093, "bond_order": 0.86, "charge": -0.38, "hydrogen_bonds_accepted": 0}, {"atoms": "Si1–H3", "group": "H", "length_ang": 1.477, "bond_order": 0.93, "charge": -0.15, "angle_from_the_leaving_atom": 107}, {"atoms": "Si1–H4", "group": "H", "length_ang": 1.477, "bond_order": 0.93, "charge": -0.15, "angle_from_the_leaving_atom": 107}, {"atoms": "Si1–H5", "group": "H", "length_ang": 1.477, "bond_order": 0.93, "charge": -0.15, "angle_from_the_leaving_atom": 107}], "highest_filled_eV": -11.199, "lowest_empty_eV": 0.975}, "etchant_with_its_waters": {"molecules": "HF + 3 H₂O", "highest_filled_eV": -11.694}}, "mechanism": "associative: the centre takes a new group, and the bond breaks afterwards", "lowest_path_found": [{"point": "the reactants' complex", "molecules": "SiH₃Cl + HF + 3 H₂O", "free_energy_at_25_C_kJ_per_mol": {"ωB97M-V": 23.9, "PBE0-D3(BJ)": 24.3, "r²SCAN-D4": 21.6, "LC-ωPBE-D3(BJ)": 24.9, "CCSD(T)": 27.9, "ωB97M-V in C-PCM": 26.8}, "energy_without_thermal_terms_by_ωB97M-V_kJ_per_mol": -16.3, "centre": "Si1", "centre's_charge": 0.81, "centre's_neighbours": [{"atoms": "Si1–Cl2", "group": "Cl, which leaves", "length_ang": 2.118, "bond_order": 0.81, "charge": -0.41, "hydrogen_bonds_accepted": 0}, {"atoms": "Si1–H7", "group": "H", "length_ang": 1.474, "bond_order": 0.93, "charge": -0.15, "angle_from_the_leaving_atom": 105}, {"atoms": "Si1–H8", "group": "H", "length_ang": 1.473, "bond_order": 0.93, "charge": -0.15, "angle_from_the_leaving_atom": 105}, {"atoms": "Si1–H9", "group": "H", "length_ang": 1.473, "bond_order": 0.93, "charge": -0.15, "angle_from_the_leaving_atom": 105}]}, {"point": "saddle 1", "what": "Between the two ends of its descents, Si1–F3 forms, H10 moves from F3 to O4 and H12 moves from O4 to O5.", "unstable_mode_per_cm": "138i", "that_mode_mostly_changes": ["Si1–F3", "F3–H10", "O4–H10"], "free_energy_at_25_C_kJ_per_mol": {"ωB97M-V": 27.5, "PBE0-D3(BJ)": 26.8, "r²SCAN-D4": 22.6, "LC-ωPBE-D3(BJ)": 28.1, "CCSD(T)": 35.3, "ωB97M-V in C-PCM": 32.5}, "energy_without_thermal_terms_by_ωB97M-V_kJ_per_mol": -14.7, "centre": "Si1", "centre's_charge": 0.82, "centre's_neighbours": [{"atoms": "Si1–Cl2", "group": "Cl, which leaves", "length_ang": 2.154, "bond_order": 0.75, "charge": -0.45, "hydrogen_bonds_accepted": 0}, {"atoms": "Si1–F3", "group": "F", "length_ang": 2.403, "bond_order": 0.13, "charge": -0.58, "hydrogen_bonds_accepted": 2, "angle_from_the_leaving_atom": 179}, {"atoms": "Si1–H7", "group": "H", "length_ang": 1.471, "bond_order": 0.93, "charge": -0.15, "angle_from_the_leaving_atom": 102}, {"atoms": "Si1–H8", "group": "H", "length_ang": 1.471, "bond_order": 0.93, "charge": -0.15, "angle_from_the_leaving_atom": 102}, {"atoms": "Si1–H9", "group": "H", "length_ang": 1.472, "bond_order": 0.93, "charge": -0.15, "angle_from_the_leaving_atom": 102}], "other_changing_bonds": [{"atoms": "F3–H10", "length_ang": 1.161, "bond_order": 0.39}, {"atoms": "O4–H10", "length_ang": 1.189, "bond_order": 0.44}]}, {"point": "intermediate 1", "what": "an adduct", "molecules": "SiH₃ClF⁻ + H₃O⁺ + 2 H₂O", "free_energy_at_25_C_kJ_per_mol": {"ωB97M-V": 11.3, "PBE0-D3(BJ)": 12.5, "r²SCAN-D4": 7.5, "LC-ωPBE-D3(BJ)": 16.1, "CCSD(T)": 20.3, "ωB97M-V in C-PCM": 18.8}, "energy_without_thermal_terms_by_ωB97M-V_kJ_per_mol": -37.9, "centre": "Si1", "centre's_charge": 0.94, "centre's_neighbours": [{"atoms": "Si1–Cl2", "group": "Cl, which leaves", "length_ang": 2.438, "bond_order": 0.47, "charge": -0.67, "hydrogen_bonds_accepted": 0}, {"atoms": "Si1–F3", "group": "F", "length_ang": 1.78, "bond_order": 0.4, "charge": -0.61, "hydrogen_bonds_accepted": 2, "angle_from_the_leaving_atom": 180}, {"atoms": "Si1–H7", "group": "H", "length_ang": 1.475, "bond_order": 0.91, "charge": -0.18, "angle_from_the_leaving_atom": 87}, {"atoms": "Si1–H8", "group": "H", "length_ang": 1.475, "bond_order": 0.92, "charge": -0.18, "angle_from_the_leaving_atom": 87}, {"atoms": "Si1–H9", "group": "H", "length_ang": 1.475, "bond_order": 0.91, "charge": -0.18, "angle_from_the_leaving_atom": 87}], "imaginary_modes_counted_as_real_per_cm": ["11i"]}, {"point": "held point 1", "what": "No clearly lower saddle was found for this part, in which Si1–Cl2 breaks. So B3LYP-D4 held that bond at a series of lengths, and relaxed each structure from its neighbour, starting from an arrangement that the learned potential had searched for. This is that scan's highest point.", "scan's_lengths_ang": [2.56, 2.72, 2.88, 3.04, 3.19, 3.35, 3.52, 3.67, 3.84], "scan's_B3LYP-D4_energies_above_a_minimum_with_the_bond_whole_kJ_per_mol": [-8.5, -9.3, -8.6, -7.2, -5.2, -3.0, -0.7, 1.5, 3.1], "free_energy_at_25_C_kJ_per_mol": {"ωB97M-V": 12.5, "PBE0-D3(BJ)": 15.3, "r²SCAN-D4": 9.7, "LC-ωPBE-D3(BJ)": 17.7, "CCSD(T)": 19.2, "ωB97M-V in C-PCM": 14.4}, "energy_without_thermal_terms_by_ωB97M-V_kJ_per_mol": -30.9, "centre": "Si1", "centre's_charge": 1.08, "centre's_neighbours": [{"atoms": "Si1–Cl2", "group": "Cl, which leaves", "length_ang": 3.837, "bond_order": 0.04, "charge": -0.85, "hydrogen_bonds_accepted": 1}, {"atoms": "Si1–F3", "group": "F", "length_ang": 1.647, "bond_order": 0.58, "charge": -0.59, "hydrogen_bonds_accepted": 1, "angle_from_the_leaving_atom": 157}, {"atoms": "Si1–H7", "group": "H", "length_ang": 1.473, "bond_order": 0.93, "charge": -0.17, "angle_from_the_leaving_atom": 63}, {"atoms": "Si1–H8", "group": "H", "length_ang": 1.474, "bond_order": 0.93, "charge": -0.17, "angle_from_the_leaving_atom": 66}, {"atoms": "Si1–H9", "group": "H", "length_ang": 1.477, "bond_order": 0.93, "charge": -0.16, "angle_from_the_leaving_atom": 96}]}, {"point": "the products' complex", "molecules": "SiH₃F + Cl⁻ + H₃O⁺ + 2 H₂O", "free_energy_at_25_C_kJ_per_mol": {"ωB97M-V": -9.3, "PBE0-D3(BJ)": -7.8, "r²SCAN-D4": -13.6, "LC-ωPBE-D3(BJ)": -4.1, "CCSD(T)": -2.0, "ωB97M-V in C-PCM": -3.8}, "energy_without_thermal_terms_by_ωB97M-V_kJ_per_mol": -57.8, "centre": "Si1", "centre's_charge": 1.05, "centre's_neighbours": [{"atoms": "Si1–Cl2", "group": "Cl, which leaves", "length_ang": 3.025, "bond_order": 0.17, "charge": -0.72, "hydrogen_bonds_accepted": 2}, {"atoms": "Si1–F3", "group": "F", "length_ang": 1.656, "bond_order": 0.55, "charge": -0.62, "hydrogen_bonds_accepted": 0}, {"atoms": "Si1–H7", "group": "H", "length_ang": 1.473, "bond_order": 0.92, "charge": -0.17}, {"atoms": "Si1–H8", "group": "H", "length_ang": 1.473, "bond_order": 0.92, "charge": -0.18}, {"atoms": "Si1–H9", "group": "H", "length_ang": 1.473, "bond_order": 0.92, "charge": -0.17}]}], "barrier": {"at_25_C_kJ_per_mol": {"ωB97M-V": 27.5, "PBE0-D3(BJ)": 26.8, "r²SCAN-D4": 22.6, "LC-ωPBE-D3(BJ)": 28.1, "CCSD(T)": 35.3, "ωB97M-V in C-PCM": 32.5}, "range_over_the_methods_kJ_per_mol": 12.7, "that_range_as_percent_of_ωB97M-V's_barrier": 46, "by_ωB97M-V_it_runs": "from the separate reactants to saddle 1", "its_parts_by_ωB97M-V_kJ_per_mol": {"energy_in_a_vacuum": -0.1, "the_continuum": -14.7, "zero_point_energy": 1.4, "thermal_enthalpy": 1.1, "minus_T_times_entropy": 39.6}, "the_same_rise_by_the_structures'_B3LYP-D4_kJ_per_mol": 30.3}, "rates": [{"celsius": 25, "barrier_by_ωB97M-V_kJ_per_mol": 27.5, "log10_of_the_rate_per_second_with_1_mol_per_L_of_etchant": {"ωB97M-V": 8.0, "PBE0-D3(BJ)": 8.1, "r²SCAN-D4": 8.8, "LC-ωPBE-D3(BJ)": 7.9, "CCSD(T)": 6.6, "ωB97M-V in C-PCM": 7.1}, "log10_of_the_dilute_rate_constant_from_the_separate_reactants_by_ωB97M-V_L_per_mol_s": 8.0}, {"celsius": 80, "barrier_by_ωB97M-V_kJ_per_mol": 35.5, "log10_of_the_rate_per_second_with_1_mol_per_L_of_etchant": {"ωB97M-V": 7.6, "PBE0-D3(BJ)": 7.7, "r²SCAN-D4": 8.3, "LC-ωPBE-D3(BJ)": 7.5, "CCSD(T)": 6.5, "ωB97M-V in C-PCM": 6.9}}], "net_reaction": {"about": "That bond's reaction with the neutral reagent, between separate molecules in the continuum with no explicit water, each at 1 mol/L but for water, which is pure. Against eight measured equilibria, ωB97M-V's net reactions are 28 kJ/mol (109%) too favourable for the four in which HF replaces a borate's OH, and 6 (47%) off on average for the rest. Against the NBS tables (Wagman et al., J. Phys. Chem. Ref. Data 11, Suppl. 2, 1982), ωB97M-V in SMD hydrates a lone HF 14 kJ/mol (43%) too weakly, and a water 4 kJ/mol (16%) too strongly, which by itself makes the side with HF too high.", "smiles": "F + [SiH3]Cl >> Cl + F[SiH3]", "free_energy_at_25_C_kJ_per_mol": {"ωB97M-V": -26.6, "PBE0-D3(BJ)": -19.2, "r²SCAN-D4": -27.5, "LC-ωPBE-D3(BJ)": -24.1, "CCSD(T)": -26.1, "ωB97M-V in C-PCM": -30.1}, "energy_without_thermal_terms_by_ωB97M-V_kJ_per_mol": -22.4}, "starts_in_the_search": 10863, "series": ["Si–Cl, with H or SiH₃ on the centre, in which what changes is the number of SiH₃ groups on the centre", "SiH₃–Cl with each etchant"], "structures_ang": {"the separate cluster": ["Si 0.139 -0.053 -0.041", "Cl -1.748 0.661 0.515", "H 0.521 0.638 -1.290", "H 1.072 0.264 1.060", "H 0.016 -1.511 -0.244"], "the reactants' complex": ["Si -0.863 1.107 2.059", "Cl -1.448 2.944 2.936", "F -0.081 -1.249 0.936", "O 0.639 -0.054 -2.554", "O -1.202 -1.371 -1.168", "O 2.200 -0.180 -0.291", "H -1.968 0.177 2.356", "H 0.403 0.756 2.724", "H -0.714 1.405 0.624", "H -0.608 -1.315 0.029", "H 1.055 -0.561 -3.269", "H 1.300 -0.047 -1.817", "H -2.030 -0.864 -1.153", "H -0.582 -0.879 -1.786", "H 2.406 0.682 0.101", "H 1.493 -0.551 0.274"], "saddle 1": ["Si 1.989 -1.536 -0.027", "Cl 3.070 -3.178 0.853", "F 0.803 0.318 -0.993", "O -1.454 -0.141 -1.456", "O -2.463 1.077 0.604", "O 0.089 1.908 1.136", "H 1.877 -1.971 -1.428", "H 2.898 -0.408 0.232", "H 0.742 -1.553 0.753", "H -0.301 0.062 -1.247", "H -1.627 -1.096 -1.400", "H -1.952 0.299 -0.685", "H -3.023 1.839 0.387", "H -1.599 1.459 0.908", "H 0.478 1.369 0.413", "H 0.474 1.551 1.951"], "intermediate 1": ["Si -1.431 -2.079 0.118", "Cl -2.284 -4.351 0.347", "F -0.803 -0.422 -0.053", "O 0.831 0.743 -1.883", "O 0.217 1.387 1.694", "O 1.693 2.308 -0.118", "H -2.835 -1.628 0.112", "H -0.799 -2.521 -1.139", "H -0.737 -2.287 1.402", "H 0.212 0.209 -1.334", "H 1.390 1.695 -0.917", "H 1.499 0.118 -2.209", "H 0.708 0.955 2.412", "H -0.218 0.661 1.193", "H 1.113 1.985 0.698", "H 1.445 3.227 -0.326"], "held point 1": ["Si -1.174 -1.499 -0.980", "Cl 2.538 -2.306 -1.519", "F -2.484 -0.654 -0.449", "O -1.539 1.571 1.154", "O 0.786 1.692 0.069", "O 2.126 -0.280 0.680", "H -0.394 -0.550 -1.792", "H -0.472 -1.946 0.236", "H -1.693 -2.630 -1.776", "H -2.098 0.940 0.666", "H -0.144 1.662 0.509", "H 1.247 2.482 0.401", "H 1.707 -0.763 1.410", "H 1.365 0.810 0.342", "H -2.011 2.419 1.109", "H 2.240 -0.951 -0.062"], "the products' complex": ["Si -2.156 1.058 0.665", "Cl -1.079 -0.149 -1.891", "F -2.754 1.718 2.061", "O 1.504 1.237 -0.888", "O 0.227 -2.182 0.043", "O 2.072 -0.620 0.706", "H -2.060 2.213 -0.245", "H -0.861 0.494 1.081", "H -3.175 0.060 0.298", "H 0.686 0.871 -1.317", "H 2.151 1.342 -1.604", "H 1.895 0.194 0.062", "H -0.253 -1.630 -0.630", "H 0.549 -2.961 -0.439", "H 1.323 -1.327 0.477", "H 1.932 -0.316 1.621"]}, "run_times": ["search by a learned potential (OrbMol-v2) plus a model of solvation, 4 runs (11 to 16 atoms): 125 to 998 s each on 16 vCPUs (AMD EPYC, Intel Xeon).", "convergence of saddles, with the descents to their ends, by B3LYP-D4 in C-PCM water, in PySCF, 2 runs (16 atoms): 346 to 513 s each on 4 vCPUs (AMD EPYC, Intel Xeon).", "relaxation of the lowest candidates by B3LYP-D4 in C-PCM water, in PySCF, 12 runs (2 to 16 atoms): 12 to 309 s each on 4 vCPUs (AMD EPYC, Intel Xeon).", "vibrations by B3LYP-D4 in C-PCM water, in PySCF, 6 runs (16 atoms): 129 to 185 s each on 16 vCPUs (AMD EPYC).", "def2-TZVPD single points in PySCF, in four functionals in SMD water, and in ωB97M-V also in C-PCM and a vacuum, 12 runs (2 to 16 atoms): 9 to 294 s each on 4 vCPUs (AMD EPYC, Intel Xeon).", "relaxed scan of a bond by B3LYP-D4 in C-PCM water, in PySCF (16 atoms): 306 s on 4 vCPUs (AMD EPYC).", "search by a learned potential (OrbMol-v2) plus a model of solvation, 4 runs (2 to 5 atoms): 9 to 16 s each on 4 vCPUs (AMD EPYC).", "vibrations by B3LYP-D4 in C-PCM water, in PySCF, 6 runs (2 to 11 atoms): 7 to 113 s each on 4 vCPUs (AMD EPYC, Intel Xeon)."]}